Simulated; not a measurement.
{"formula": "BaGaAlTe4", "space_group": "P4/nbm", "property": "refractive index and optical absorption", "method": {"name": "r²SCAN+rVV10 by independent particles, moved to HSE06's gap, without excitons, local fields, phonons or spin–orbit coupling", "program": "dft", "known_error": "In our tests on 54 crystals with direct gaps over 1.2 eV, it missed the refractive index measured below the gap by 3% on average, while Abbe numbers were about a quarter too high, and absorption near the edge was often only half the measured."}, "notes": ["If p, d or f levels of Te form a band edge, spin–orbit coupling mixes them, which can brighten a weak or forbidden transition, though not one that parity forbids, and can shrink the spread between polarisations.", "The onsets share the error of HSE06's gap. In our tests on 150 semiconductors to which it gave 1 to 4 eV, HSE06 missed the measured gap by 0.3 eV on average, and was up to about 1 eV too narrow in ionic ones.", "The remaining notes are on the crystal's structure and ground state.", "The gap in r²SCAN+rVV10 is typically 20 to 30% too narrow, by our tests.", "With spin–orbit coupling a gap in r²SCAN+rVV10 is usually too narrow, so it needn't be nearer the real one than the gap without."], "caution": "Some of these results are doubtful; see the notes after them.", "values": {"refractive_index_at_long_wavelengths": 2.66, "electronic_permittivity": 7.07, "refractive_index_at_589_nm": 2.97, "refractive_index_at_589_nm_by_polarisation": {"across c": 2.87, "along c": 3.15}, "birefringence_at_long_wavelengths": 0.22, "birefringence_at_589_nm": 0.282, "abbe_number": null, "onset_of_direct_absorption_at_1_per_μm_eV": 2.44, "onset_above_band_gap_eV": 0.77, "onset_of_direct_absorption_at_10_per_μm_eV": 2.83, "direct_absorption_at_589_nm_per_μm": 0.42, "efficiency_of_an_ideal_solar_cell_0.5_μm_thick_by_direct_absorption_percent": 14.1}, "structure": {"origin_choice": 2, "cell": {"a": 8.511, "c": 6.724}, "sites": [["Ba", "2a", 0.25, 0.25, 0], ["Ga", "2c", 0.75, 0.25, 0], ["Al", "2d", 0.75, 0.25, 0.5], ["Te", "8m", 0.0812, 0.9188, 0.2525]], "relaxed_in": "r²SCAN+rVV10", "starting_structure": "a calculated one, made by putting other elements into a structure from the Materials Project or the Crystallography Open Database and relaxing it with the learned potential PET-OMat"}, "ground_state": {"method": "r²SCAN+rVV10", "program": "dft", "energy_above_hull_meV_per_atom": 0, "magnetic_order": "none"}, "notes_on_the_results": {"notes": ["Every transition is moved up by 0.37 eV, which makes the least direct gap 1.67 eV, as in HSE06. That is also its band gap.", "The transition across r²SCAN+rVV10's least direct gap, at Γ, is weak: its Kane energy 2|p|²/m is 0.13 eV, as a mean over polarisations (0.00 across c and 0.38 along c). The first transition at that point whose mean Kane energy is 1 eV or more lies 1.51 eV higher.", "Direct absorption that is under 1 per μm, but can still matter in a thick piece, begins at the least direct gap of 1.67 eV.", "Some polarisation reaches 1 per μm at 2.42 eV, and at 2.54 eV all of them do, a spread of 0.12 eV. By axis, it is first reached at 2.42 eV across c and 2.54 eV along c.", "Up to 9 eV, the mean ε₂, smoothed, has a peak of 14 at 5.3 eV.", "Light of 589 nm lies above the direct gap, so the index there is the real part of a complex one, which we haven't tested and which can change fast with the wavelength. The mean index rises by 0.3834 from 656 to 486 nm, for an Abbe number of 5.1, which doesn't count, since the crystal absorbs at or near those wavelengths.", "Sunlight (AM1.5G) offers 23.4 mA/cm² above the band gap of 1.67 eV, of which a film 500 nm thick on a mirror, with no reflection at its front, absorbs 11.3. With only the radiative loss of a perfect absorber with that gap, a film's efficiency would be 14.1%.", "Spin–orbit coupling, which is left out, narrows the least direct gap by 0.26 eV, and may move the onsets by as much. The absorption at 589 nm could then be much stronger."]}, "run_times": {"this_property": ["HSE06 single point with band energies (14 atoms, 36 k-points, bands at 4 k-points): 38 s on 16 vCPUs (AMD EPYC).", "r²SCAN+rVV10 single point with independent-particle optics, 2 runs (14 atoms, 54 k-points): 46 s (1 k-point for the optics, 34 empty bands) and 20 min (94 empty bands) on 4 vCPUs.", "Together these used 91 vCPU-minutes."]}}